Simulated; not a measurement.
{"formula": "NaY2TaO6", "space_group": "R3", "property": "spin–orbit splittings at the band edges", "method": {"name": "r²SCAN with spin–orbit coupling", "program": "dft", "known_error": "In our tests on 11 semiconductors with no atom heavier than tellurium, r²SCAN's split-off energies were typically 5% under the measured ones (in Carrier and Wei, arXiv:cond-mat/0403409), while its gaps are usually too narrow, and its spin splittings have had only one test against measurement (Sakano et al., arXiv:1205.3005)."}, "notes": ["The bands, and so the gap, were made self-consistent with spin–orbit coupling, with no atom moved.", "Coordinates of k are in the reciprocal axes of the conventional cell.", "The remaining notes are on the crystal's structure and ground state.", "In a wide-gap oxide of Ti, V, Nb, Ta, Mo or W, the gap in r²SCAN is typically 0 to 15% below the measured edge of absorption, by our tests."], "values": {"r²SCAN_gap_without_the_coupling_eV": 5.03, "r²SCAN_gap_with_the_coupling_eV": 4.98, "valence_top_at": "near k = (0.46, −0.12, 0.71)", "conduction_bottom_at": "near k = (0.48, −0.17, 0.08)", "valence_spin_splitting_meV": 17, "conduction_spin_splitting_meV": 65}, "structure": {"cell": {"a": 5.63, "c": 14.845}, "sites": [["Na", "3a", 0, 0, 0], ["Y", "3a", 0, 0, 0.2209], ["Y", "3a", 0, 0, 0.724], ["Ta", "3a", 0, 0, 0.5163], ["O", "9b", 0.0427, 0.3465, 0.1204], ["O", "9b", 0.0685, 0.6786, 0.2749]], "relaxed_in": "r²SCAN", "starting_structure": "a calculated one from the Alexandria database"}, "ground_state": {"method": "r²SCAN", "program": "dft", "energy_above_hull_meV_per_atom": 46, "magnetic_order": "none"}, "notes_on_the_results": {"notes": ["Without the coupling, neither edge is a threefold level that lies clear of the other bands, so no split-off energy is given.", "Spins at the valence edge: the band's two branches lie 17 meV apart. The edge is a valley away from the k-points at which time reversal makes them meet, so it has no linear coefficient. Of such points the band comes nearest to the edge at the zone-boundary point k = (0.5, 0, 0.5), 18 meV lower, near which its branches part by 2αk, with α of 0.06 eV Å roughly along [1 1 0], under 0.05 along [0 1 −2], and next to nothing at right angles to both.", "Spins at the conduction edge: the band's two branches lie 65 meV apart. The edge is a valley away from the k-points at which time reversal makes them meet, so it has no linear coefficient. Of such points the band comes nearest to the edge at the zone-boundary point k = (0, 0.5, 1), 14 meV higher, near which its branches part by 2αk, with α of 0.20 eV Å roughly along [1 1 0], 0.11 roughly along [3 −2 −1], and next to nothing at right angles to both.", "The remaining notes are on the crystal's structure and ground state.", "Another structure of this formula, one built by analogy with a form of NaLa₂TaO₆, in space group P2_1/c, lies 14 meV per atom below the crystal."]}, "run_times": {"this_property": ["r²SCAN+SOC single point with band energies (10 atoms, 4×4×4 k-mesh, with a search for the band edges over many further k-points): 17 s on 16 vCPUs (Intel Xeon)."]}}